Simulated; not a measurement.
{"series": "On bare amorphous Al₂O₃, one Al atom takes one acnac after another", "what_changes": "their number", "about": "These values are gathered from the members' own records, and the series may have further members that aren't given here. A pair of members is compared in the methods that have both. The methods disagree on it if two put it in opposite orders, each by more than any stated margin, and it's otherwise too close to tell if one is within that margin. Signs are counted likewise. A percentage is null where the mean size is within the margin. Agreement between methods doesn't show that they're right.", "quantities": [{"quantity": "the energy to take up the last ligand from its acid, in eV", "methods_and_checks": ["A model of a step in thermal atomic layer etching. Materials and reagents are varied systematically, so this pair needn't be a known or workable etch. Each value is the energy of its equation's right side less the left, so a large positive one is a very unfavourable step. What isn't in square brackets is a gas. Each gas is the one written molecule, though some would condense or form dimers, as those of Al and Ga do strongly. Plane-wave PAW DFT, with no zero-point terms. Learned potentials proposed the structures, r²SCAN+rVV10 converged them, and any other method is a single point on those. RPBE has no dispersion term, so can put a state that dispersion binds, as it does a large adsorbed molecule, far too high. This sort missed our check against whether acetylacetone etches oxide powders continuously, a little or not at all, which tests only an order. Over 9 cases, the energy of an atom's whole removal from one flat face in r²SCAN+rVV10 put 7 of 20 like pairs (35%) in the measured order, where the mark was 75% and chance gives 50%. So these energies alone don't tell which oxides an acid etches. No other acid was tested. Split afterwards, 4 of 6 pairs of one valence were right, but only 3 of the other 14. The likely reason is that these energies lack the entropy of the gas that is used up, and so favour a metal that takes more ligands. With two or more ligands on the atom, one search alone can miss a far lower form. "], "members": [{"member": "1", "note": "[surface] + Hacnac → [Al with 1 acnac, 1 H]. acnac is 4-iminopent-2-en-2-olate. Its own record lists a doubt.", "r²SCAN+rVV10": -3.19, "HSE06-D3(BJ)": -3.13, "rev-vdW-DF2": -3.01, "RPBE": -2.1, "ωB97M-V": -3.23}, {"member": "2", "note": "[Al with 1 acnac, 1 H] + Hacnac → [Al with 2 acnac, 2 H]. acnac is 4-iminopent-2-en-2-olate. By a learned potential, the surface with 2 acnac on its Al atom and 2 H on its O atoms is metastable by about 0.6 eV. Its own record lists a doubt.", "r²SCAN+rVV10": -1.7, "HSE06-D3(BJ)": -1.72, "rev-vdW-DF2": -1.27, "ωB97M-V": -1.72}, {"member": "3", "note": "[Al with 2 acnac, 2 H] + Hacnac → [Al with 3 acnac, 3 H]. With 3 acnac, the Al atom has moved 2.2 Å from its site. acnac is 4-iminopent-2-en-2-olate. By a learned potential, the surface with 2 acnac on its Al atom and 2 H on its O atoms is metastable by about 0.6 eV. Its own record lists a doubt.", "r²SCAN+rVV10": -1.28, "HSE06-D3(BJ)": -1.14, "rev-vdW-DF2": -1.22, "ωB97M-V": -1.4}]}]}